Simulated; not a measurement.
{"step": "Sc(Me-amd)3* + H* → Sc(Me-amd)2* + HMe-amd*", "abbreviations": {"HMe-amd": "N,N'-dimethylacetamidine, C4H10N2", "Me-amd": "N,N'-dimethylacetamidinate, C4H9N2"}, "face": "Al₃Sc(111)", "about": "Part of a network of reactions for the thermal atomic layer deposition of Al3Sc on itself. The slab was cut from the crystal at rev-vdW-DF2's lattice (a = 4.094 Å), and is 7.3 Å thick, with its lowest 50% of atoms held and Al and Sc outermost. In rev-vdW-DF2 it had the lowest surface energy of 9 endings of 5 low-index faces that aren't polar, each in its smallest cell, at chemical potentials midway between those of the film's equilibria with its two neighbouring solids. In rev-vdW-DF2's tests of this slab with Cl, CO and an adatom, a finer k-mesh than the energies' moved an energy of adsorption by up to 0.03 eV (2.3%), a wider cell (where the site was the same) by 0.04 eV (2.8%), and more held layers by 0.11 eV (7.6%), where the percentages are of those energies' mean size.", "method": "Plane-wave PAW DFT in our DFT code. rev-vdW-DF2 made the structures and vibrations, from starts that learned potentials proposed, and r²SCAN+rVV10, optB88-vdW and RPBE are single points on those structures. optB88-vdW is close kin to rev-vdW-DF2, so their agreement shows little, and RPBE has no dispersion, so it binds large fragments too weakly. A star marks what is adsorbed. Each fragment is alone in its cell on a clean face, where a film that grows is crowded and rough. Energies are electronic, with no zero-point energy unless they say so. The slab is Al84Sc28, with its lowest 56 atoms held, in a cell of 2.03 nm² by 27.5 Å, with a dipole correction. Its k-mesh is 2×2 shifted for structures and 2×2 shifted for energies, which are extrapolated from a Gaussian smearing of 0.2 eV. Each energy had a search for lower electronic states. rev-vdW-DF2's also tested for a magnet, and the other methods have spin only where it found one. Wavenumbers are with the slab held still, so by the reduced mass the stretch of a bond to one of its atoms is too low, by up to about half where that atom is much the lighter. Reactants and products are each at their lowest found, and apart, from runs that aren't among those timed here. For a metal complex that any cycle doses, a whole silane, H2, O2, O3 and N2O, that is only among the forms in which it lands from the gas. Atoms count as bonded within 1.22 times the sum of their covalent radii plus 0.1 Å, and hollows of different stacking aren't told apart.", "search": "The learned potential PET-MAD began 32 scans, and refined the lowest, which it also tried at 24 other places. Another learned potential climbed from 32 copies of the lowest tops. DFT tried 3 of the lowest paths, and a lower one may exist. Moves between sites and conformers are taken to be faster than the step. One calculator jumped between all these structures, which is the likely cause of any warning on its trajectory's energy.", "known_errors": ["Against 15 barriers of small molecules on Ru, Rh, Ir and NiAl, derived from measurements (three are those of functionals that match molecular beams, one of them RPBE), the mean absolute error was 0.41 eV (46% of the mean size) in rev-vdW-DF2, 0.50 (55%) in r²SCAN+rVV10, 0.35 (39%) in optB88-vdW and 0.16 (18%) in RPBE. On average rev-vdW-DF2 put the 7 from the gas 0.56 eV (77%) too low, the 5 splittings on the surface 0.29 eV (31%) too low and the 3 recombinations 0.28 eV (22%) too high. In rev-vdW-DF2, 29 differences between them of over 0.2 eV (0.87 on average) were 58% off, and 86% had the right sign. So rev-vdW-DF2 missed our pass mark (0.2 eV and 25%, with differences under 50% off and 85% right in sign). RPBE met it. Trends between faces are barely tested. No measured case had a halogen, a precursor or a large ligand, or was on Mo or a silicide.", "In all 26 whole reactions that were checked against tabulated enthalpies (of metal halides, carbonyls and RuO₄), all four methods put the way from the gaseous precursor to the film too far uphill, by a mean 1.6 to 1.9 eV a molecule (47% to 57% of the mean size). Their spread doesn't show this error, and how it's shared among the steps is unknown.", "A random 162 steps were searched again on PET-MAD alone, about three times as hard and from another seed. In rev-vdW-DF2 its top was over 0.1 eV lower (about 14% of a typical barrier) in 24, and that much higher in 11. Only 10 of the lower ones were converged saddles that lead to the products, and those were at most 0.5 eV lower.", "As a test of the program alone, VASP made r²SCAN+rVV10 single points on the same structures for 1099 steps of smaller fragments without spin. Its barriers differed from our DFT code's by a mean 0.004 eV (0.6% of their mean size), and by at most 0.03."], "outcome": "The top is a saddle that was converged on DFT's forces, with a negative curvature along its mode. DFT relaxations from its two sides gave the structures before and after it. Those could stop at 0.05 eV/Å, so either may be a shelf and no true minimum. It's the highest point of a path of several stages, not all of which DFT followed.", "top_above_the_reactants_eV": {"rev-vdW-DF2": 1.28, "r²SCAN+rVV10": 1.37, "optB88-vdW": 1.36, "RPBE": 1.25, "range": "0.12 eV, 9% of their mean size (0.09 eV without RPBE)"}, "reaction_energy_eV": {"rev-vdW-DF2": 0.2, "r²SCAN+rVV10": 0.21, "optB88-vdW": 0.32, "RPBE": -0.02, "range": "0.34 eV, 181% of their mean size (0.12 eV without RPBE)", "signs": "too near zero to tell"}, "rates": {"about": "By transition-state theory, at kT/h over the highest in free energy of the top and the two sides, with no tunnelling, diffusion or count of equivalent paths. Where two fragments meet, a constant is per site, and is to be multiplied by both coverages. The adsorbate's atoms vibrate harmonically on a rigid slab, with imaginary modes and those under 50 cm⁻¹ raised to that, which understates the entropy of what is loosely bound.", "°C": [200, 300, 400], "forward": {"rev-vdW-DF2_zero_point_change_to_the_top_eV": -0.04, "rev-vdW-DF2_prefactor_over_the_top_at_300_°C_per_s": "2.2e+13", "log10_rate_constant_per_s": {"rev-vdW-DF2": [0.1, 2.4, 4.1], "r²SCAN+rVV10": [-0.9, 1.6, 3.4], "optB88-vdW": [-0.7, 1.8, 3.6], "RPBE": [0.4, 2.7, 4.3], "range": [1.3, 1.1, 0.9], "range_without_RPBE": [1.0, 0.8, 0.7]}}, "backward": {"rev-vdW-DF2_zero_point_change_to_the_top_eV": -0.17, "rev-vdW-DF2_prefactor_over_the_top_at_300_°C_per_s": "1.5e+13", "log10_rate_constant_per_s": {"rev-vdW-DF2": [3.5, 5.2, 6.5], "r²SCAN+rVV10": [2.5, 4.5, 5.8], "optB88-vdW": [3.9, 5.6, 6.8], "RPBE": [1.4, 3.5, 5.0], "range": [2.5, 2.1, 1.8], "range_without_RPBE": [1.4, 1.1, 1.0]}}}, "in_rev-vdW-DF2": {"apart": {"Sc(Me-amd)3*": "Sc to 3 Al and 1 Sc; N to 1 Sc (×2); N to 1 Al", "H*": "H to 2 Al and 1 Sc", "Sc(Me-amd)2*": "Sc to 3 Al and 1 Sc; N to 1 Sc", "HMe-amd*": "N to 1 Al and 1 Sc; C to 1 Al and 1 Sc; N to 1 Sc"}, "along_the_path": {"before": {"eV_against_the_top_on_the_structures_mesh": -1.02, "parting_Sc1–N27_Å": 2.4, "forming_N21–H47_Å": 2.43, "bonded": "Sc to 3 Al and 1 Sc; N to 1 Sc (×2); N to 1 Al; H to 2 Al and 1 Sc"}, "top": {"eV_against_the_top_on_the_structures_mesh": 0.0, "parting_Sc1–N27_Å": 2.49, "forming_N21–H47_Å": 1.25, "bonded": "Sc to 3 Al and 1 Sc; N to 1 Sc (×2); N to 1 Al; H to 1 Sc"}, "after": {"eV_against_the_top_on_the_structures_mesh": -0.1, "parting_Sc1–N27_Å": 2.53, "forming_N21–H47_Å": 1.05, "bonded": "Sc to 3 Al and 1 Sc; N to 1 Al; N to 1 Sc"}}, "at_the_top": {"bonds_to_the_slab_Å": {"Sc1–Al(s)": [2.95, 3.11, 3.33], "Sc1–Sc(s)": [3.48], "N21–Sc(s)": [2.49], "N27–Al(s)": [2.07], "N36–Sc(s)": [2.36], "H47–Sc(s)": [2.1]}, "own_bonds_Å": {"Sc1–N6": 2.22, "C2–N6": 1.45, "Sc1–C7": 2.61, "N6–C7": 1.34, "C7–C8": 1.51, "Sc1–N12": 2.2, "C7–N12": 1.34, "N12–C13": 1.45, "C17–N21": 1.47, "N21–C22": 1.35, "C22–C23": 1.5, "Sc1–N27": 2.49, "C22–N27": 1.36, "N27–C28": 1.48, "Sc1–N36": 2.25, "C32–N36": 1.47, "Sc1–C37": 2.64, "N36–C37": 1.38, "C37–C38": 1.5, "Sc1–N42": 2.25, "C37–N42": 1.31, "N42–C43": 1.45, "N21–H47": 1.25}, "bader_charge_e": -0.49, "bader_charges_e": {"Sc1": 1.79, "C2": 0.36, "N6": -1.19, "C7": 0.98, "C8": 0.0, "N12": -1.2, "C13": 0.35, "C17": 0.3, "N21": -1.1, "C22": 0.92, "C23": 0.02, "N27": -1.35, "C28": 0.29, "C32": 0.3, "N36": -1.22, "C37": 0.95, "C38": 0.0, "N42": -1.23, "C43": 0.33}, "work_function_eV": {"clean": 4.43, "with_it": 2.97}, "d_band_centre_of_the_bonded_atoms_when_clean_eV": 1.96, "largest_move_of_a_slab_atom_Å": 0.29, "wavenumbers_cm-1": "782i 30 46 48 50 66 69 73 80 85 90 92 96 107 117 132 134 145 149 155 157 176 182 184 195 198 209 211 220 226 238 243 254 261 273 310 332 340 346 350 351 361 433 501 516 536 543 549 552 560 580 583 763 778 782 885 932 933 939 983 993 1003 1012 1018 1047 1070 1073 1074 1083 1083 1087 1098 1102 1103 1111 1127 1130 1133 1139 1186 1239 1303 1324 1340 1342 1342 1359 1374 1381 1388 1391 1395 1397 1402 1409 1414 1417 1418 1425 1426 1429 1432 1433 1434 1437 1439 1445 1448 1454 1458 1465 1480 1511 1529 2862 2866 2875 2878 2899 2910 2915 2917 2919 2926 2927 2935 2953 2958 2963 2977 2987 2994 3003 3004 3005 3008 3008 3018 3039 3059 3079", "structure_Å": "Sc1 0.00 0.00 2.52; C2 -0.63 0.64 5.87; H3 -0.04 1.53 6.18; H4 -1.64 0.99 5.62; H5 -0.73 -0.01 6.76; N6 -0.07 -0.06 4.73; C7 1.14 -0.62 4.78; C8 2.02 -0.64 6.00; H9 2.15 -1.68 6.36; H10 3.02 -0.27 5.75; H11 1.61 -0.04 6.82; N12 1.52 -1.15 3.61; C13 2.82 -1.78 3.49; H14 3.03 -2.48 4.31; H15 2.86 -2.34 2.55; H16 3.65 -1.04 3.46; C17 0.47 -4.69 3.08; H18 -0.19 -5.30 3.72; H19 0.95 -5.36 2.36; H20 1.25 -4.22 3.69; N21 -0.26 -3.66 2.33; C22 -1.04 -2.81 3.04; C23 -1.31 -3.05 4.49; H24 -1.65 -2.15 5.00; H25 -2.08 -3.83 4.60; H26 -0.41 -3.41 5.01; N27 -1.68 -1.82 2.35; C28 -2.84 -1.19 3.02; H29 -3.23 -0.40 2.36; H30 -2.56 -0.71 3.98; H31 -3.65 -1.92 3.20; C32 2.47 2.13 3.10; H33 2.37 2.00 4.20; H34 2.90 3.13 2.90; H35 3.20 1.39 2.74; N36 1.19 1.91 2.41; C37 0.11 2.61 2.92; C38 0.28 3.93 3.62; H39 1.16 4.46 3.25; H40 0.40 3.77 4.71; H41 -0.60 4.56 3.47; N42 -1.03 1.98 2.81; C43 -2.26 2.58 3.28; H44 -2.52 3.49 2.72; H45 -2.21 2.84 4.36; H46 -3.09 1.87 3.14; H47 -0.98 -4.19 1.45; Sc(s) 1.47 1.99 0.07; Al(s) 0.99 -0.87 -0.12; Al(s) -1.78 -1.72 0.28; Al(s) -1.31 1.03 -0.11; Sc(s) 0.38 -3.69 -0.07"}}, "notes": ["Whatever has over nine atoms other than H is in a wider cell than the rest. Each energy is taken against its own cell's clean slab."], "run_times": ["a search for a fragment's poses with the learned potential PET-MAD (158 atoms): 4,463 s on 16 vCPUs (AMD EPYC).", "a search for a step's saddles with the learned potential PET-MAD (159 atoms): 3,513 s on 16 vCPUs (AMD EPYC).", "rev-vdW-DF2 search for a saddle and its ends in our DFT code, with the learned potential PET-MAD choosing the steps, 2 runs (159 atoms): 752 to 6,500 s each on 16 vCPUs (AMD EPYC, Intel Xeon).", "rev-vdW-DF2 relaxation of a slab in our DFT code (112 atoms): 53 s on 16 vCPUs (AMD EPYC).", "rev-vdW-DF2 single point on a slab in our DFT code, with a search for lower electronic states, 3 runs (112 to 159 atoms): 47 to 511 s each on 16 vCPUs (AMD EPYC, Intel Xeon).", "r²SCAN+rVV10 single point on a slab in our DFT code, with a search for lower electronic states, 2 runs (112 to 159 atoms): 153 to 193 s each on 16 vCPUs (AMD EPYC).", "optB88-vdW single point on a slab in our DFT code, with a search for lower electronic states, 2 runs (112 to 159 atoms): 37 to 83 s each on 16 vCPUs (AMD EPYC, Intel Xeon).", "RPBE single point on a slab in our DFT code, with a search for lower electronic states, 2 runs (112 to 159 atoms): 37 to 92 s each on 16 vCPUs (AMD EPYC, Intel Xeon).", "searches for saddles and their ends with a learned potential, and not DFT (159 atoms): 26 s on one shared H100.", "rev-vdW-DF2 force constants of an adsorbate by finite differences in our DFT code, 8 runs (159 atoms): 795 to 3,425 s each on 16 vCPUs (AMD EPYC, Intel Xeon)."]}